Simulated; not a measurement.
{"material": "amorphous SiO₂/largely crystalline HfO₂ with an oxide layer of 75% Gd and 25% V", "family": "dipole layers between amorphous silica and largely crystalline hafnia", "design": {"dopant": "V", "codopant": "Gd", "share": 75}, "added_cations_1e14_per_cm2": {"Gd": 5.44, "V": 1.81}, "method": "Learned potentials made this structure. NEP89 quenched the two films, and PET-MAD relaxed them, and then, with every mass set to 25 u, melted the middle of the stack at 5000 K, held it at 3200 K for 4.5 ps, cooled it to 1400 K in 9 ps and then to 100 K, and relaxed it. r²SCAN in VASP at 420 eV (PAW, Γ point, dipole correction) then relaxed it for up to 12 steps, towards 0.12 eV/Å. Atoms tagged 0 stayed where the potentials put them, and those tagged 2 moved as one body. A threshold shift is the vacuum step of a blank, which is the same stack with a layer of HfO₂, less this stack's. The learned potential is poor for open 4f shells, so it melted Y in place of Gd, and only the DFT relaxation tells the two apart. There Gd is trivalent, with its 4f electrons held in the core, so their levels are left out of the gap. Our DFT code has no PAW file of Eu, Gd or Yb with 4f in the core, so VASP calculated these cells. The undoped ones are our DFT code's.", "check_against_measurements": "This method missed its check: for six elements, differences between mean shifts were 0.32 V off, where 0.25 was allowed and predicting no change gives 0.44. That supports a large change's direction, and not its size. The other quantities are unchecked. Measured with Gd alone, in other stacks: about −0.35 V from a cap of unknown dose, though +0.11 V without the gate's silicon overlayer (Caraveo-Frescas et al., Applied Physics Letters, 2012). No measured shift was compared for V.", "limits": "There is no silicon channel, gate metal or fixed charge, and the layer was put at the interface by hand. The potentials have no explicit long-range electrostatics. PET-MAD's energies favour large dipoles more than r²SCAN's do, so it probably exaggerates differences between layers. The slab's free faces can set its gap. The melt's height is fixed by an assumed volume for each oxide, which the added thickness mostly repeats.", "note": "This is one small glass. Its step scatters from glass to glass by 0.6 to 1.2 V, depending on the layer, so only the mean of many is a prediction. A state's shares are of its weight inside VASP's PAW spheres, and another division would give other shares.", "zero_of_the_shifts": "The blank only adds HfO₂ to HfO₂, which should shift nothing, yet its vacuum step lies 0.26 ± 0.05 V from that of the stack with no layer, for an unknown cause. So the zero of these shifts is unsure by about that much, and those from the blank were mostly more negative than the measured ones.", "threshold_shift_of_all_cells_V": {"mean": -0.349, "standard_error": 0.066, "cells": 128, "mean_from_the_stack_with_no_layer": -0.084}, "r2SCAN": {"vacuum_step_hafnia_less_silica_eV": -0.986, "slab_gap_eV": 2.599, "highest_filled_state_shares": {"O": 0.94, "Si": 0.0, "Hf": 0.04, "Gd": 0.01, "V": 0.01}, "lowest_empty_state_shares": {"O": 0.16, "Si": 0.01, "Hf": 0.03, "Gd": 0.02, "V": 0.79}, "threshold_shift_V": -0.694, "largest_force_left_eV_per_angstrom": 0.098, "dopants": {"Gd": {"effective_coordination_number": 4.67, "oxygen_bond_angstrom": 2.267, "share_of_its_oxygens_on_Si": 0.5, "share_of_its_oxygens_on_Hf": 0.54}, "V": {"effective_coordination_number": 3.82, "oxygen_bond_angstrom": 1.717, "share_of_its_oxygens_on_Si": 0.25, "share_of_its_oxygens_on_Hf": 0.5}}, "Si_O_Si_bridges": 38, "oxygens_on_one_Si": 21, "O_O_bonds": 0}, "structure_from_the_learned_potentials": {"cell_angstrom": [10.5, 10.5, 30.0], "elements": "O O Si O O Si O Si Si O O O Si O O O O O O O O O O Si O O O O O Si Si O Si Si O O O O Si O O O O Si Si O Si Si Si O O Si Si O Si O O O Si O O O Si O Si O O Si O O O Si O O Hf O O O Hf O Hf O O O O O O Hf O O Hf O O O O O Hf O Hf O Hf O Hf O Hf Hf O Hf Hf Hf O Hf O O Hf O O Hf O Hf O Hf O O O O O O O O Hf Hf O Hf O O O O Hf O Hf O O O O Gd O O V Gd O O O Gd O Gd O O O O Gd O Gd O O V", "tags": "1011100100000111101111000110011001011110001000101000001011010010000110101212212112111221121111211222112222122221212121221122122111121112222112121111111111111111111111", "positions_angstrom": [[7.502, 5.485, 14.48], [4.267, 9.809, 9.026], [9.826, 9.654, 12.515], [3.664, 0.884, 14.712], [9.313, 9.322, 14.001], [1.011, 0.326, 6.979], [6.202, 9.382, 7.105], [5.086, 1.561, 11.719], [4.406, 6.244, 7.447], [1.91, 1.123, 5.877], [3.037, 5.492, 7.838], [6.726, 3.792, 5.418], [10.164, 8.204, 6.866], [1.128, 6.724, 10.27], [0.47, 4.978, 13.734], [0.045, 6.92, 15.88], [8.556, 3.477, 11.813], [7.624, 4.59, 7.836], [2.526, 8.965, 10.561], [2.226, 1.069, 10.312], [4.223, 2.5, 10.64], [10.418, 0.67, 12.786], [8.337, 10.475, 8.096], [10.288, 6.881, 9.407], [7.386, 8.302, 9.144], [2.032, 3.773, 9.599], [6.809, 7.582, 11.643], [5.408, 3.419, 7.699], [9.9, 5.67, 8.401], [1.67, 7.825, 11.349], [5.047, 4.504, 17.987], [10.489, 1.35, 7.684], [3.357, 1.663, 6.404], [2.588, 2.63, 10.66], [8.288, 2.269, 6.764], [1.961, 3.168, 12.061], [2.742, 7.098, 12.269], [3.398, 1.591, 17.194], [7.963, 8.168, 10.673], [9.252, 4.658, 5.914], [2.946, 2.609, 7.685], [0.332, 9.541, 6.253], [4.745, 0.012, 11.878], [2.288, 4.052, 8.013], [7.985, 3.82, 6.446], [8.599, 2.178, 9.4], [7.714, 2.735, 10.659], [4.647, 9.438, 7.485], [2.755, 10.224, 9.575], [0.233, 6.815, 6.231], [1.908, 10.267, 8.203], [6.268, 4.406, 8.689], [8.918, 1.454, 8.002], [4.84, 5.424, 6.081], [2.698, 0.456, 15.97], [10.433, 8.205, 8.48], [4.983, 5.702, 12.621], [6.712, 4.019, 10.189], [7.622, 9.087, 7.759], [9.07, 6.962, 10.504], [4.16, 0.255, 6.632], [5.475, 5.844, 8.656], [4.468, 2.298, 14.621], [4.175, 7.852, 7.238], [10.364, 5.351, 6.869], [8.543, 8.26, 6.706], [1.026, 4.237, 7.012], [0.822, 5.646, 15.164], [5.563, 5.797, 18.896], [4.233, 2.712, 5.488], [6.663, 1.666, 11.224], [5.255, 3.833, 6.103], [8.186, 9.943, 19.19], [6.701, 0.691, 24.522], [6.775, 2.63, 20.186], [6.704, 4.191, 24.532], [1.45, 0.689, 24.523], [9.338, 2.125, 14.849], [2.745, 9.432, 24.154], [8.322, 2.37, 18.741], [7.472, 9.384, 17.46], [9.471, 2.439, 22.763], [5.896, 0.769, 20.494], [1.008, 8.457, 18.179], [3.458, 4.322, 17.975], [9.143, 7.691, 24.575], [6.749, 5.938, 22.57], [2.179, 3.219, 16.893], [2.976, 1.327, 19.822], [6.746, 9.441, 22.565], [1.093, 6.042, 20.484], [0.327, 0.752, 20.86], [0.761, 4.472, 16.273], [5.45, 7.605, 20.947], [6.75, 2.448, 22.568], [5.668, 4.904, 16.509], [6.826, 5.943, 20.535], [1.498, 5.935, 22.57], [2.748, 2.435, 24.156], [6.702, 7.692, 24.524], [6.933, 9.185, 20.46], [5.859, 8.86, 18.716], [7.997, 9.438, 24.149], [4.218, 9.434, 22.763], [0.084, 0.689, 23.049], [7.998, 2.437, 24.153], [6.216, 0.497, 17.414], [7.998, 5.938, 24.155], [2.747, 5.933, 24.158], [0.083, 7.688, 23.049], [3.891, 7.685, 24.58], [9.458, 4.002, 18.658], [3.896, 4.184, 24.582], [8.171, 4.467, 20.14], [5.332, 7.686, 23.053], [3.492, 9.338, 19.525], [4.22, 5.936, 22.77], [10.199, 0.317, 15.071], [1.45, 7.685, 24.525], [0.087, 4.188, 23.053], [2.818, 6.648, 20.062], [4.264, 7.524, 19.036], [9.142, 0.686, 24.574], [9.469, 9.439, 22.757], [5.691, 4.139, 20.998], [3.89, 0.68, 24.576], [1.5, 2.445, 22.569], [1.324, 1.476, 15.96], [0.419, 4.135, 20.865], [7.99, 7.506, 20.494], [3.061, 8.1, 15.65], [5.337, 4.188, 23.057], [0.29, 7.736, 20.965], [1.42, 2.29, 20.394], [3.528, 9.792, 16.885], [4.223, 2.438, 22.769], [1.496, 9.436, 22.566], [9.146, 4.186, 24.576], [5.332, 0.686, 23.05], [5.766, 3.125, 18.502], [4.424, 0.369, 18.505], [1.453, 4.188, 24.531], [8.953, 7.875, 17.848], [9.47, 5.938, 22.766], [2.32, 6.268, 14.926], [6.958, 5.431, 12.339], [8.688, 9.481, 11.318], [8.75, 0.065, 16.427], [7.177, 5.714, 16.116], [4.681, 8.312, 12.333], [3.35, 3.478, 15.026], [0.788, 2.95, 18.542], [3.713, 7.147, 17.23], [7.556, 2.071, 16.516], [4.824, 2.526, 13.028], [1.476, 9.458, 20.238], [8.344, 4.698, 17.08], [0.068, 5.86, 18.688], [7.026, 7.343, 16.448], [1.67, 9.694, 15.309], [3.06, 4.953, 13.192], [0.476, 8.578, 12.096], [10.311, 2.947, 13.063], [4.458, 8.302, 14.387], [5.878, 2.394, 15.344], [10.443, 7.299, 17.621]]}, "structure_after_r2SCAN": {"cell_angstrom": [10.5, 10.5, 30.0], "elements": "O O Si O O Si O Si Si O O O Si O O O O O O O O O O Si O O O O O Si Si O Si Si O O O O Si O O O O Si Si O Si Si Si O O Si Si O Si O O O Si O O O Si O Si O O Si O O O Si O O Hf O O O Hf O Hf O O O O O O Hf O O Hf O O O O O Hf O Hf O Hf O Hf O Hf Hf O Hf Hf Hf O Hf O O Hf O O Hf O Hf O Hf O O O O O O O O Hf Hf O Hf O O O O Hf O Hf O O O O Gd O O V Gd O O O Gd O Gd O O O O Gd O Gd O O V", "tags": "1011100100000111101111000110011001011110001000101000001011010010000110101212212112111221121111211222112222122221212121221122122111121112222112121111111111111111111111", "positions_angstrom": [[7.886, 5.265, 14.419], [4.267, 9.809, 9.026], [9.954, 9.54, 12.497], [3.852, 0.704, 14.605], [9.428, 9.212, 13.978], [1.011, 0.326, 6.979], [6.202, 9.382, 7.105], [5.112, 1.512, 11.61], [4.406, 6.244, 7.447], [1.91, 1.123, 5.877], [3.037, 5.492, 7.838], [6.726, 3.792, 5.418], [10.164, 8.204, 6.866], [1.149, 6.657, 10.213], [0.616, 4.821, 13.685], [0.086, 6.638, 15.798], [8.588, 3.412, 11.805], [7.624, 4.59, 7.836], [2.517, 8.909, 10.532], [2.23, 1.034, 10.312], [4.264, 2.464, 10.53], [10.615, 0.518, 12.763], [8.337, 10.475, 8.096], [10.288, 6.881, 9.407], [7.386, 8.302, 9.144], [2.033, 3.745, 9.594], [6.883, 7.639, 11.661], [5.408, 3.419, 7.699], [9.9, 5.67, 8.401], [1.743, 7.705, 11.313], [5.4, 4.244, 17.87], [10.489, 1.35, 7.684], [3.357, 1.663, 6.404], [2.63, 2.588, 10.614], [8.288, 2.269, 6.764], [2.073, 3.087, 12.045], [2.857, 6.954, 12.165], [3.663, 1.371, 17.103], [8.009, 8.192, 10.658], [9.252, 4.658, 5.914], [2.946, 2.609, 7.685], [0.332, 9.541, 6.253], [4.732, -0.024, 11.75], [2.288, 4.052, 8.013], [7.985, 3.82, 6.446], [8.599, 2.178, 9.4], [7.716, 2.718, 10.647], [4.647, 9.438, 7.485], [2.753, 10.188, 9.579], [0.233, 6.815, 6.231], [1.908, 10.267, 8.203], [6.268, 4.406, 8.689], [8.918, 1.454, 8.002], [4.84, 5.424, 6.081], [2.917, 0.263, 15.885], [10.433, 8.205, 8.48], [5.195, 5.616, 12.602], [6.732, 4.008, 10.182], [7.622, 9.087, 7.759], [9.069, 6.937, 10.499], [4.16, 0.255, 6.632], [5.475, 5.844, 8.656], [4.655, 2.118, 14.529], [4.175, 7.852, 7.238], [10.364, 5.351, 6.869], [8.543, 8.26, 6.706], [1.026, 4.237, 7.012], [0.992, 5.446, 15.112], [5.932, 5.53, 18.772], [4.233, 2.712, 5.488], [6.69, 1.601, 11.15], [5.255, 3.833, 6.103], [8.462, 9.758, 19.106], [7.057, 0.414, 24.378], [7.105, 2.356, 20.091], [7.06, 3.914, 24.388], [1.806, 0.412, 24.378], [9.557, 1.956, 14.832], [3.101, 9.155, 24.009], [8.653, 2.109, 18.692], [7.78, 9.169, 17.373], [9.827, 2.162, 22.619], [6.198, 0.513, 20.432], [1.415, 8.107, 17.939], [3.81, 4.066, 17.874], [9.498, 7.414, 24.43], [7.105, 5.661, 22.426], [2.47, 3.016, 16.82], [3.303, 1.041, 19.708], [7.102, 9.164, 22.421], [1.458, 5.75, 20.366], [0.662, 0.51, 20.73], [1.056, 4.279, 16.228], [5.784, 7.316, 20.817], [7.106, 2.17, 22.424], [6.032, 4.638, 16.391], [7.184, 5.67, 20.411], [1.854, 5.658, 22.426], [3.104, 2.158, 24.012], [7.058, 7.415, 24.379], [7.247, 8.92, 20.341], [6.19, 8.603, 18.603], [8.353, 9.161, 24.004], [4.574, 9.157, 22.619], [0.44, 0.412, 22.904], [8.354, 2.16, 24.008], [6.474, 0.243, 17.3], [8.354, 5.661, 24.011], [3.102, 5.656, 24.014], [0.439, 7.411, 22.905], [4.247, 7.408, 24.436], [9.794, 3.716, 18.628], [4.252, 3.906, 24.438], [8.508, 4.185, 20.093], [5.688, 7.408, 22.908], [3.82, 9.038, 19.381], [4.576, 5.658, 22.625], [10.438, 0.157, 15.029], [1.806, 7.408, 24.381], [0.443, 3.911, 22.909], [3.182, 6.279, 19.876], [4.626, 7.243, 18.934], [9.498, 0.408, 24.429], [9.825, 9.162, 22.613], [6.016, 3.872, 20.865], [4.246, 0.403, 24.432], [1.856, 2.168, 22.425], [1.563, 1.309, 15.89], [0.747, 3.856, 20.741], [8.308, 7.253, 20.37], [3.276, 7.899, 15.654], [5.693, 3.91, 22.912], [0.662, 7.442, 20.828], [1.775, 2.027, 20.291], [3.747, 9.591, 16.799], [4.579, 2.161, 22.625], [1.852, 9.159, 22.422], [9.502, 3.909, 24.432], [5.688, 0.408, 22.906], [6.138, 2.865, 18.371], [4.702, 0.104, 18.382], [1.809, 3.911, 24.386], [9.277, 7.729, 17.866], [9.826, 5.661, 22.622], [2.464, 6.132, 14.892], [7.206, 5.463, 12.32], [8.822, 9.461, 11.276], [9.045, -0.112, 16.404], [7.55, 5.484, 16.065], [4.749, 8.274, 12.272], [3.578, 3.304, 15.002], [1.126, 2.698, 18.465], [4.129, 6.931, 17.104], [7.769, 1.888, 16.452], [4.871, 2.46, 12.93], [1.774, 9.193, 20.059], [8.667, 4.471, 17.068], [0.339, 5.593, 18.634], [7.39, 7.125, 16.404], [1.868, 9.509, 15.254], [3.283, 4.807, 13.157], [0.54, 8.396, 12.101], [10.412, 2.826, 13.007], [4.603, 8.151, 14.338], [6.097, 2.152, 15.18], [10.696, 7.011, 17.536]]}, "run_times": ["melt and quench of 2 cells with the learned potential PET-MAD, 64 runs (166 atoms): 2,123 to 7,068 s each on 4 vCPUs (AMD EPYC, Intel Xeon).", "r²SCAN relaxation in VASP, 128 runs (166 atoms): 1,186 to 7,533 s each on 16 vCPUs (AMD EPYC, Intel Xeon).", "HSE06 single point in VASP, 4 runs (166 atoms): 1,596 to 2,105 s each on 16 vCPUs (AMD EPYC)."]}